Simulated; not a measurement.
{"formula": "PdTiF6", "space_group": "R-3", "property": "electronic permittivity and Born charges", "method": {"name": "HSE06 perturbation theory, with the ions held, on the structure from r²SCAN, in its magnetic order and averaged over that order's domains", "program": "dft", "known_error": "In our tests of HSE06 on 15 magnetic insulators, beside four in which it gave no value or didn't finish, the electronic permittivity was typically 6% from the measured one, and no crystal's mean error was much over 10%, except in two compounds of Eu, whose values were 20 and 51% too high, but no tested crystal had a moment on a 4d or 5d metal."}, "notes": ["The indices and the reflectance, at normal incidence, hold well below the gap and above the vibrations, and the polarisability is by Clausius and Mossotti's relation. A single permittivity is a mean over directions, and the single index and the reflectance follow from the mean electronic permittivity. The principal indices are listed lowest first, and the birefringence is their spread.", "Tensors have x along a and y in the plane of a and b, and a Born tensor is that of the atom at its site's listed position, with a row for each direction of the field.", "The structure's stability wasn't tested in HSE06.", "The remaining notes are on the crystal's structure and ground state.", "r²SCAN can choose the wrong magnetic order, or give one to a crystal that really has none."], "caution": "The crystal's structure or ground state is in some doubt; see the notes after the results.", "structure": {"cell": {"a": 5.152, "c": 14.113}, "sites": [["Pd", "3a", 0, 0, 0], ["Ti", "3b", 0, 0, 0.5], ["F", "18f", 0.0276, 0.3801, 0.2435]], "relaxed_in": "r²SCAN", "starting_structure": "a calculated one, made by putting other elements into a structure from the Materials Project or the Crystallography Open Database and relaxing it with the learned potential PET-OMat"}, "values": {"electronic_permittivity": 2.75, "refractive_index": 1.66, "principal_refractive_indices": [1.645, 1.645, 1.685], "birefringence": 0.04, "reflectance_below_the_gap": 0.061, "electronic_polarisability_Å3_per_formula_unit": 9.51, "electronic_permittivity_tensor": [[2.71, 0, 0], [0, 2.71, 0], [0, 0, 2.84]], "born_charges_e": [{"site": "Pd", "mean": 2.62, "tensor": [[2.52, -0.31, 0], [0.31, 2.52, 0], [0, 0, 2.81]]}, {"site": "Ti", "mean": 5.17, "tensor": [[5.07, 0.72, 0], [-0.72, 5.07, 0], [0, 0, 5.37]]}, {"site": "F", "mean": -1.3, "tensor": [[-1.37, -0.65, 0.8], [-0.52, -1.16, 0.62], [0.77, 0.67, -1.36]]}]}, "ground_state": {"method": "r²SCAN", "program": "dft", "energy_above_hull_meV_per_atom": 0, "magnetic_order": "antiferromagnetic"}, "notes_on_the_results": {"notes": ["The remaining notes are on the crystal's structure and ground state.", "Without a U, the gap in r²SCAN of a compound with moments on an open d shell can be several times too narrow."]}, "run_times": {"this_property": ["HSE06 single point (16 atoms, 24 k-points, spin-polarised): 32 s on 16 vCPUs (AMD EPYC).", "HSE06 DFPT permittivity and Born charges with their ground state (16 atoms, 24 k-points, further k-points of its own for the field's response, spin-polarised): 3.9 min on 32 vCPUs (AMD EPYC).", "Together these used 2.2 vCPU-hours."]}}